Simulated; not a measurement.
{"formula": "ZnS", "space_group": "P6_3mc", "property": "dielectric response", "method": {"name": "r²SCAN perturbation theory, at 0 K", "program": "dft", "known_error": "In our tests against measurements, in r²SCAN, electronic permittivities of main-group and closed-shell compounds were typically 4% too high (65 crystals), and static ones under 20 were 4% off (85, mostly measured at room temperature)."}, "notes": ["The indices and the reflectance, at normal incidence, hold well below the gap and above the vibrations, and the polarisability is by Clausius and Mossotti's relation. A single permittivity is a mean over directions, and the single index and the reflectance follow from the mean electronic permittivity. The principal indices are listed lowest first, and the birefringence is their spread.", "Tensors have x along a and y in the plane of a and b, and a Born tensor is that of the atom at its site's listed position, with a row for each direction of the field. An element's sites are numbered in the structure's order.", "The listed frequencies are harmonic, at Γ and transverse, with each degenerate set given once. Stability away from Γ wasn't calculated.", "The static permittivity is for a cell that keeps its shape, so it leaves out any part from a piezoelectric strain.", "The remaining notes are on the crystal's structure and ground state.", "The gap in r²SCAN is typically 20 to 30% too narrow, by our tests."], "structure": {"cell": {"a": 3.809, "c": 12.466}, "sites": [["Zn", "2a", 0, 0, 0], ["Zn", "2b", "1/3", "2/3", 0.25], ["S", "2a", 0, 0, 0.1871], ["S", "2b", "1/3", "2/3", 0.4375]], "relaxed_in": "r²SCAN", "starting_structure": "a measured one from the Crystallography Open Database"}, "values": {"static_permittivity": 8.47, "electronic_permittivity": 5.41, "ionic_permittivity": 3.06, "refractive_index": 2.33, "principal_refractive_indices": [2.322, 2.322, 2.334], "birefringence": 0.012, "reflectance_below_the_gap": 0.159, "electronic_polarisability_Å3_per_formula_unit": 5.56, "static_permittivity_tensor": [[8.38, 0, 0], [0, 8.38, 0], [0, 0, 8.63]], "electronic_permittivity_tensor": [[5.39, 0, 0], [0, 5.39, 0], [0, 0, 5.45]], "born_charges_e": [{"site": "Zn1", "mean": 1.98, "tensor": [[1.95, 0, 0], [0, 1.95, 0], [0, 0, 2.02]]}, {"site": "Zn2", "mean": 1.98, "tensor": [[1.97, 0, 0], [0, 1.97, 0], [0, 0, 1.99]]}, {"site": "S1", "mean": -1.97, "tensor": [[-1.96, 0, 0], [0, -1.96, 0], [0, 0, -2.0]]}, {"site": "S2", "mean": -1.98, "tensor": [[-1.97, 0, 0], [0, -1.97, 0], [0, 0, -2.01]]}], "infrared_active_frequencies_cm-1": [72, 196, 272, 274, 285, 339], "permittivity_that_each_adds": [0.0, 0.0, 1.06, 1.99, 0.01, 0.0], "other_optical_frequencies_cm-1": [57, 58, 141, 143, 277, 282, 339, 340], "highest_polar_longitudinal_frequency_cm-1": 343}, "measured": ["Measured on ZnS (phase not stated): electronic permittivity 5.13 (single crystal, square of refractive index extrapolated to long wavelength, prism refraction).", "Measured on ZnS (phase not stated): electronic permittivity 5.13 (square of refractive index).", "Measured on ZnS (cubic, F-43m): electronic permittivity 5.13.", "Measured on ZnS (F-43m): highest zone-centre phonon 277 cm⁻¹ (Raman scattering at room temperature).", "Measured on ZnS (F-43m): highest zone-centre phonon 276.9 cm⁻¹ (inelastic neutron scattering at room temperature).", "Measured on ZnS (phase not stated): refractive index 2.356 (Ag-activated).", "Measured on ZnS (phase not stated): refractive index 2.3 (approximate).", "Measured on ZnS (phase not stated): refractive index 2.4 (Ag-activated).", "Measured on ZnS (wurtzite, P63mc): size of the birefringence 0.02.", "Measured on ZnS (zincblende, F-43m): static permittivity 7.9 (at 400 MHz).", "Measured on ZnS (F-43m): static permittivity 8.9 (300 K, oscillator fit to infrared reflectivity).", "Measured on ZnS (phase not stated): static permittivity 8.32.", "Measured on ZnS (zincblende, F-43m): zone-centre LO phonon 349 cm⁻¹ (300 K).", "Measured on ZnS (phase not stated): zone-centre LO phonon 347 cm⁻¹.", "Measured on ZnS (zincblende, F-43m): zone-centre LO phonon 43.2 meV (4 K)."], "ground_state": {"method": "r²SCAN", "program": "dft", "energy_above_hull_meV_per_atom": 0, "magnetic_order": "none"}, "notes_on_the_results": {"notes": ["Of the 3.06 that the ions add to the mean permittivity, 1.99 comes from the vibration at 274 cm⁻¹ (kinetic energy 67% S and 33% Zn) and 1.06 from that at 272 cm⁻¹ (67% S and 33% Zn). The polar vibrations' mean frequency, weighted by what each adds and taken over inverse squares, is 274 cm⁻¹.", "The lowest optical vibration's kinetic energy is 72% Zn and 28% S, and the highest one's 80% S and 20% Zn."]}, "run_times": {"this_property": ["r²SCAN DFPT Γ-point phonons, permittivity and Born charges with their ground state (8 atoms, 147 k-points, 256-point k-mesh for the field's response in a reduced basis): 50 s on 16 vCPUs (AMD EPYC)."]}}